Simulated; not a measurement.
{"formula": "LaRuZn2", "space_group": "Pnma", "property": "Mössbauer parameters", "of": {"nucleus": "99Ru"}, "method": {"name": "r²SCAN", "program": "dft", "known_error": "In our tests its isomer shifts missed 11 measured ones by 0.06 mm/s on average, of a range of 1.9."}, "notes": ["The parameters are for atoms at rest. Velocities are for the γ ray of 89.4 keV. The coupling is eQVzz, for the excited level's tabulated quadrupole moment Q of +231 mb (Stone, IAEA, INDC(NDS)-0833, 2021).", "The isomer shift is against Ru metal, from the density at the nucleus by a straight line that is fitted to the measured shifts of 11 sites. Four of those are complex ions, which we calculated in salts of our own choice. We haven't compared this nucleus's calculated couplings with measured ones."], "structure": {"cell": {"a": 7.643, "b": 7.174, "c": 5.705}, "sites": [["La", "4c", 0.0515, 0.25, 0.0798], ["Ru", "4c", 0.3617, 0.25, 0.8227], ["Zn", "8d", 0.1483, 0.0588, 0.5733]], "relaxed_in": "r²SCAN", "starting_structure": "a guess, made by putting other elements into another crystal's structure, and relaxing or resizing it with learned potentials"}, "values": {"sites": {"Ru": {"isomer_shift_mm_per_s": -0.22, "quadrupole_coupling_mm_per_s": 1.33, "Vzz_1e21_V_per_m2": 17.1, "asymmetry": 0.26, "Vzz_axis": "towards a neighbouring La"}}}, "ground_state": {"method": "r²SCAN", "program": "dft", "energy_above_hull_meV_per_atom": 0, "magnetic_order": "none"}, "notes_on_the_results": {"notes": ["By Löwdin's projections, Ru's d orbitals hold 7.84 electrons, and dxy + dx²−y² − (dxz + dyz)/2 − dz² is +0.03, with z along the axis of Vzz. These counts move charge from anions to cations, so they compare only between sites with like neighbours, and to about 0.03 electron. A positive imbalance makes Vzz more positive, but uneven p orbitals, which aren't counted, often outweigh it."]}, "run_times": {"this_property": ["r²SCAN single point with electric field gradients, 2 runs (16 atoms): 17 s (300 k-points) and 18 s (576 k-points) on 16 vCPUs (AMD EPYC).", "r²SCAN single point (16 atoms, 300 k-points): 26 s on 16 vCPUs (AMD EPYC).", "Together these used 16 vCPU-minutes."]}}